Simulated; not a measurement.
{"formula": "SmMn7O12", "space_group": "Im-3", "property": "band gap", "method": {"name": "HSE06, without phonons or spin–orbit coupling", "program": "our DFT code", "known_error": "In our tests HSE06 and r²SCAN disagreed on which magnets are half-metals, as on Co₂MnSi and Co₂FeSi, and we have no test of one spin's gap against measurement."}, "notes": ["HSE06 exaggerates a metal's splitting of the spins, and can make a half-metal of one that really has no such gap, or no moments.", "The calculation keeps the crystal's symmetry, so it could miss a gap that needs orbitals or charges to order, or atoms to pair.", "The remaining notes are on the crystal's structure and ground state.", "Sm is calculated as trivalent, with its 4f electrons held in the core, so their moment and levels are left out. Its PAW file is pslibrary's, regenerated with an added f projector that was set by agreement with VASP.", "r²SCAN+U can choose the wrong magnetic order, or give one to a crystal that really has none."], "caution": "The crystal's structure or ground state is in some doubt; see the notes after the results.", "values": {"band_gap_eV": 0.0, "gap_of_one_spin_eV": 5.11, "sizes_of_the_largest_moments_within_atomic_spheres_μB": {"Mn": 3.51}}, "measured": ["Measured on SmMn7O12 (monoclinic quadruple perovskite I2/m, C2/m): ordered moment 3.27 μB (for Mn, 1.5 K, neutron powder diffraction)."], "structure": {"cell": {"a": 7.451}, "sites": [["Sm", "2a", 0, 0, 0], ["Mn", "6b", 0, 0.5, 0.5], ["Mn", "8c", 0.25, 0.25, 0.25], ["O", "24g", 0, 0.1742, 0.3062]], "relaxed_in": "r²SCAN+U (U = 1.7 eV on Mn)", "starting_structure": "a calculated one from the Open Quantum Materials Database"}, "ground_state": {"method": "r²SCAN+U", "program": "our DFT code", "energy_above_hull_meV_per_atom": 27, "band_gap_eV": 0.0, "magnetic_order_without_4f_moments": "ferromagnetic", "kind_of_order_is_decided_in_this_method": false}, "notes_on_the_results": {"notes": ["It is a half-metal in HSE06: the minority spin has a gap of 5.11 eV, with the Fermi level about 3.1 eV above the gap's lower edge.", "In r²SCAN+U it is a half-metal too.", "The remaining notes are on the crystal's structure and ground state.", "The Mn ions lie on a symmetry axis and, by a rough count from the net moment, may have their d level partly filled, and no run started from a Jahn–Teller distortion that alternates from ion to ion. So r²SCAN+U could have missed a gap that needs such a distortion, or an order of the orbitals or charges.", "The crystal comes out as a metal with its U, which suits insulators: a U favours moments, and an order of charges or orbitals that would open a gap can be missed."]}, "run_times": {"this_property": ["Our DFT code, HSE06 single point with band energies (20 atoms, 5×5×5 k-mesh, bands at 6 k-points, spin-polarised): 8.2 min on 16 vCPUs (AMD EPYC).", "Our DFT code, HSE06 single point with band energies (20 atoms, 5×5×5 k-mesh, bands at 6 k-points, spin-polarised): 6.1 min on 32 vCPUs (AMD EPYC).", "Our DFT code, PBEsol+U single point, 6 runs (20 atoms, 3×3×3 k-mesh, spin-polarised): 8 to 25 s each on 4 vCPUs (AMD EPYC), summing to 1.7 min.", "Our DFT code, PBEsol+U search for the lowest filling of the orbitals (20 atoms, 3×3×3 k-mesh, spin-polarised, light settings): 14 s on 4 vCPUs (AMD EPYC).", "Together these used 5.6 vCPU-hours."]}}